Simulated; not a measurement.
{"formula": "Ni2RhCu", "space_group": "Cm", "property": "plasma frequency and Fermi velocity", "method": {"name": "r²SCAN", "program": "The DFT code and BoltzTraP2 26.3.1", "known_error": "In our tests on 28 metals, its plasma frequencies missed the measured ones by 13% in the median and were mostly too high, most of all in the magnets Fe and FeSn, at 1.7 and 2.6 times the measured."}, "notes": ["BoltzTraP2 interpolated the bands from 3007 irreducible k-points. The sums over the Fermi surface are at 300 K, without spin–orbit coupling. The plasma frequency is Drude's, unscreened. All electrons are taken to have one mean free path λ, which isn't calculated. Correlations that make electrons heavier are left out.", "These are the figures of the magnetic order that is given, and can change much with that order.", "The remaining notes are on the crystal's structure and ground state.", "r²SCAN can give a metal moments that are too large, or that the real one lacks, and can choose the wrong order."], "values": {"plasma_frequency_eV": 5.51, "rms_fermi_velocity_1e5_m_per_s": 4.29, "resistivity_times_mean_free_path_1e-16_ohm_m2": 8.04, "lowest_plasma_frequency_eV": 4.36, "highest_plasma_frequency_eV": 6.31, "resistivity_times_mean_free_path_along_best_axis_1e-16_ohm_m2": 5.93, "resistivity_times_mean_free_path_along_worst_axis_1e-16_ohm_m2": 13.6, "spin_polarisation_of_current_percent": 27}, "structure": {"cell": {"a": 8.416, "b": 2.579, "c": 4.396, "beta": 100.78}, "sites": [["Ni", "2a", 0, 0, 0], ["Ni", "2a", 0.2542, 0, 0.7484], ["Rh", "2a", 0.5048, 0, 0.5046], ["Cu", "2a", 0.7496, 0, 0.2347]], "relaxed_in": "r²SCAN", "starting_structure": "a calculated one from the Alexandria database"}, "ground_state": {"method": "r²SCAN", "program": "dft", "energy_above_hull_meV_per_atom": 44, "magnetic_order": "ferromagnetic"}, "notes_on_the_results": {"notes": ["The plasma frequency is 6.31 eV along b, 5.67 at 3° from c and 4.36 at 3° from the normal to the bc plane, with a root mean square of 5.51.", "The resistivity times λ is 5.93 × 10⁻¹⁶ Ω m² along b, 7.64 at 4° from c and 13.6 at 4° from the normal to the bc plane, with a harmonic mean of 8.04.", "The mean plasma frequency is 4.39 eV for the majority spin and 3.33 eV for the minority spin, which add in squares. In these sums the two spins have 0.21 and 0.53 states per eV and atom, with root-mean-square velocities of 6.38 and 3.07 × 10⁵ m/s. With one relaxation time, the current's spin polarisation is 27%, in favour of the majority spin."]}, "run_times": {"this_property": ["r²SCAN single point with band energies, 9 runs (4 atoms, 5,184 k-points, spin-polarised): from 46 s (bands at 320 k-points) to 85 s (bands at 457 k-points) on 16 vCPUs, summing to 9.3 min.", "BoltzTraP2, band interpolation and Boltzmann transport, 3 runs (4 atoms): from 29 s (13 bands, 457 irreducible k-points) to 74 s (14 bands, 3,007 irreducible k-points) on 4 vCPUs (AMD EPYC), summing to 2.3 min.", "Together these used 2.6 vCPU-hours."]}}